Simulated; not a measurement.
{"formula": "Li4NCl", "space_group": "R-3m", "property": "orbital make-up of the electronic states", "method": {"name": "r²SCAN, with Löwdin's projections of the states", "program": "our DFT code", "known_error": "In our tests on 61 crystals, our DFT code and VASP agreed within 0.05 eV on a centre and 1 point on a share nine times in ten, but another choice of orbitals often changes a share by 10 to 60% of itself, and typically moves a centre by 0.1 eV, or by 0.3 for an early metal's d and 0.7 for a metal's p."}, "notes": ["Our DFT code projects the states on free atoms' orbitals, made orthogonal by Löwdin's method, and our own script averages over energy, so counts and shares are approximate.", "A shell's centre is the mean energy of the middle 80% of its filled states, over all its element's atoms, and its marks are the means around their 10% and 90% points. Its count includes its share of the bonds, so a formally empty shell has one too.", "What a shell has below the lowest energy that is counted, as in the 2s bands of N, O and F, is left out, so its count can be short.", "Energies are from the valence-band top, and states are counted down to −12 eV. A shell may have gaps between its marks, so its centre is a mean and needn't be a level. Weight in a distant band can pull a mark far out, and the centre too.", "The shares of the highest filled and the lowest empty state are means over any states that are degenerate with them. Those within 0.3 eV can differ, since a flatter band nearby can outweigh that state.", "The remaining notes are on the crystal's structure and ground state.", "The gap in r²SCAN is typically 20 to 30% too narrow, by our tests."], "caution": "Some of these results are doubtful; see the notes after them.", "structure": {"cell": {"a": 3.625, "c": 19.713}, "sites": [["Li", "6c", 0, 0, 0.0966], ["Li", "6c", 0, 0, 0.3443], ["N", "3a", 0, 0, 0], ["Cl", "3b", 0, 0, 0.5]], "relaxed_in": "r²SCAN", "starting_structure": "a calculated one from the Materials Project"}, "values": {"filled_shells": {"N 2p": {"electrons_per_atom": 5.0, "centre_eV": -1.06, "lower_mark_eV": -1.7, "upper_mark_eV": -0.5}, "Cl 3p": {"electrons_per_atom": 5.7, "centre_eV": -5.54, "lower_mark_eV": -6.4, "upper_mark_eV": -4.7}}, "shares_within_0.3_eV_of_the_valence_band_top_percent": {"N 2p": 94, "the rest": 6}, "shares_within_0.3_eV_of_the_conduction_band_bottom_percent": {"N 2p": 2, "the rest": 98}, "shares_of_the_highest_filled_state_percent": {"N 2p": 96, "the rest": 4}, "shares_of_the_lowest_empty_state_percent": {"the rest": 100}}, "ground_state": {"method": "r²SCAN", "program": "our DFT code", "energy_above_hull_meV_per_atom": 0, "magnetic_order": "none"}, "notes_on_the_results": {"notes": ["The rest of the states lies in shells that aren't named, such as most elements' outer s, or in no orbital, as between the atoms. At the conduction-band bottom it is so large that the named shells are a poor description. Most metals' empty p shells aren't projected on, so their neighbours' counts and shares take in part of that weight."]}, "run_times": {"this_property": ["Our DFT code, r²SCAN single point with density of states (6 atoms, 8×8×8 k-mesh, 18×18×18 k-mesh for the density of states): 4 s on 16 vCPUs (AMD EPYC)."]}}